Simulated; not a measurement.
{"formula": "Na2YNpTe4", "space_group": "P2/m", "property": "relaxed structure and formation energy", "method": {"name": "r²SCAN+rVV10", "program": "dft", "known_error": "On compounds of Pa to Cm in our tests, with or without rVV10, it missed over 50 measured formation enthalpies by 0.07 to 0.08 eV per atom and 147 volumes by 2.2% on average."}, "notes": ["A learned potential took the relaxation's first steps, and DFT finished it. No distortion of lower symmetry was looked for, except any that an order of spins or orbitals brings, so the crystal may be unstable against one.", "The values with spin–orbit coupling rest on a further run, with no atom moved and the spins started along c. All the others leave it out. With Pa to Cm we haven't tested the coupling's effect on the formation energy against measurement, and it can differ much between functionals and between programs.", "The hull is built from a list of measured and predicted phases of these elements, in the same method. Most of those were relaxed by a learned potential and then loosely by DFT, which in a few left the potential's cell as it was.", "In our tests the cohesive energies of 22 transition metals missed by 0.4 eV per atom on average, and a compound carries its elements' errors in proportion.", "In our tests the cohesive energies of Th to Cm missed by up to 1 eV per atom.", "A label such as Na1 counts that element's sites, in the structure's order.", "The formation energy is relative to bcc Na, hcp Y (ferromagnetic in r²SCAN+rVV10, unlike the real metal; the moments lower that metal by about 40 meV per Y atom), α-Np and trigonal Te.", "Our list of phases has no other structure of this formula, so none was compared.", "A partly filled 5f shell has several states in r²SCAN, and a calculation can end in one that is up to 0.1 eV per atom above the lowest, with another gap and another ranking of the magnetic orders.", "The moments on neptunium are the spins alone, without the orbital moment, which opposes the spin and is usually as large or larger. The real moments on neptunium, and their order, may be quite different, or they may vanish.", "Neptunium has no stable isotope, so this crystal is radioactive.", "Its gap is called direct or indirect in the zone of the magnetic cell, which is twice as large as the crystal's primitive cell and folds its bands.", "With moments on an open 5f shell, the gap in r²SCAN+rVV10 was typically one to two thirds of HSE06's in our tests, both without spin–orbit coupling, which may narrow them.", "With spin–orbit coupling a gap in r²SCAN+rVV10 is usually too narrow, so it needn't be nearer the real one than the gap without.", "r²SCAN+rVV10 can choose the wrong magnetic order, or give one to a crystal that really has none."], "caution": "Some of these results are doubtful; see the notes after them.", "values": {"formation_energy_eV_per_atom": -1.456, "energy_above_hull_meV_per_atom": 2, "cohesive_energy_eV_per_atom": 4.15, "band_gap_eV": 1.05, "gap_is_direct": true, "least_direct_gap_eV": 1.05, "density_g_per_cm3": 5.73, "volume_Å3_per_atom": 31.97, "magnetic_order": "antiferromagnetic", "kind_of_order_is_decided_in_this_method": false, "net_moment_μB_per_formula_unit": 0.0, "formation_energy_with_spin_orbit_eV_per_atom": -1.423, "band_gap_with_spin_orbit_eV": 0.73, "dimensions_of_bonding": 3, "is_polar": false, "nearest_neighbours_Å": {"Y–Te": 3.09, "Np–Te": 3.15, "Na–Te": 3.2}, "neighbours": {"Na1": "6 Te at 3.20 Å [NaTe₆ octahedron, angles 87 to 93°]", "Na2": "6 Te at 3.25 Å [NaTe₆ octahedron, angles 87 to 93°]", "Y": "6 Te (2 at 3.09 and 4 at 3.10 Å) [YTe₆ octahedron]", "Np": "6 Te at 3.15 Å [NpTe₆ octahedron]", "Te1": "2 Y at 3.10 Å, 1 Np at 3.15 Å and 3 Na (1 at 3.20 and 2 at 3.25 Å)", "Te2": "1 Y at 3.09 Å, 2 Np at 3.15 Å and 3 Na (2 at 3.20 and 1 at 3.25 Å)"}, "lowest_mixture_of_other_formulas": [{"formula": "NaNpTe2", "space_group": "R-3m", "share_of_atoms": 0.5, "formation_energy_eV_per_atom": -1.338, "structure_is_from": "Alexandria"}, {"formula": "NaYTe2", "space_group": "R-3m", "share_of_atoms": 0.5, "formation_energy_eV_per_atom": -1.577, "structure_is_by_analogy": true}], "energy_above_that_mixture_meV_per_atom": 2}, "structure": {"cell": {"a": 7.741, "b": 4.455, "c": 7.846, "beta": 109.06}, "sites": [["Na", "1a", 0, 0, 0], ["Na", "1e", 0.5, 0.5, 0], ["Y", "1f", 0, 0.5, 0.5], ["Np", "1g", 0.5, 0, 0.5], ["Te", "2m", 0.2401, 0, 0.7368], ["Te", "2n", 0.2469, 0.5, 0.2596]], "relaxed_in": "r²SCAN+rVV10", "before_relaxation": {"source": "a calculated one from the Alexandria database", "space_group": "P2/m", "cell": {"a": 7.75, "b": 4.461, "c": 7.957, "beta": 109.01}, "sites": [["Na", "1a", 0, 0, 0], ["Na", "1e", 0.5, 0.5, 0], ["Y", "1f", 0, 0.5, 0.5], ["Np", "1g", 0.5, 0, 0.5], ["Te", "2m", 0.2409, 0, 0.7338], ["Te", "2n", 0.2521, 0.5, 0.2662]]}}, "notes_on_the_results": {"notes": ["Through its 6 Te, Na1 shares edges with 6 Na, 4 Y and 2 Np, and corners with 6 Np. Through its 6 Te, Na2 shares edges with 6 Na, 2 Y and 4 Np, and corners with 6 Y. Through its 6 Te, Y shares edges with 6 Na, 2 Y and 4 Np, and corners with 6 Na. Through its 6 Te, Np shares edges with 6 Na, 4 Y and 2 Np, and corners with 6 Na.", "A run with spin–orbit coupling can settle in several states, so it was started both afresh and from the saved density of a run without the coupling. The start from the density gives the values with the coupling, since it ended 177 meV per Np atom below the fresh start, which had a gap of 0.51 eV. These starts can't rule out a still lower state. Each run that read the density was on the DFT code, and its time includes a repeat of the run that saved it.", "Its orders lie further apart than couplings of spins could put them, mostly by their fillings of the 5f orbitals, so the order is in doubt."]}, "run_times": {"relaxation_and_ground_state": ["The learned potential PET-OMat, first guess at the structure, which DFT may not use (8 atoms): 8 s on 4 vCPUs (AMD EPYC).", "r²SCAN+rVV10 single point, 4 runs (8 atoms, spin-polarised): from 60 s (80 k-points, light settings) to 1.8 min (36 k-points) on 4 vCPUs (Intel Xeon), summing to 5.6 min.", "r²SCAN+rVV10 single point, 11 runs (spin-polarised): from 13 s (16 atoms, 40 k-points, light settings) to 93 s (16 atoms, 72 k-points) on 16 vCPUs, summing to 7.1 min.", "r²SCAN+rVV10 relaxation, 2 runs (spin-polarised): 1.8 min (8 atoms, 80 k-points, 6 steps) and 4.1 min (16 atoms, 3×3×3 k-mesh, 5 steps) on 16 vCPUs.", "r²SCAN+rVV10 single point with band energies, 4 runs (16 atoms, spin-polarised): from 36 s (16 k-points, bands at 12 k-points) to 1.7 min (72 k-points, bands at 10 k-points) on 16 vCPUs, summing to 4.6 min.", "r²SCAN+rVV10+SOC single point with band energies, 2 runs (16 atoms, 16 k-points): 9.4 min (bands at 12 k-points) and 20 min (with a search for the band edges over many further k-points) on 16 vCPUs (Intel Xeon).", "r²SCAN+rVV10+SOC single point with band energies, 2 runs (16 atoms, 16 k-points): 23 min (bands at 12 k-points) and 2.1 h (with a search for the band edges over many further k-points) on 4 vCPUs (Intel Xeon).", "Together these used 23 vCPU-hours."]}}